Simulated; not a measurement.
{"formula": "AgCo(SO4)2", "space_group": "P-1", "property": "Bader charges", "method": {"name": "r²SCAN+U (U = 2.3 eV on Co), with Bader's analysis of the density", "program": "our DFT code", "known_error": "In our tests on over 100 crystals, our DFT code's and VASP's mean charges of an element differed by 0.01 e in the median, and by about 0.3 e at most, in perchlorates, where our DFT code's match a calculation with all the electrons."}, "notes": ["A Bader charge is not an oxidation state: in a salt it's usually smaller, and in an alloy it also counts how the atoms share the space.", "Our own script averages the atoms' charges, and gives any maximum of the density on a bond between two like atoms of a non-metal or metalloid to those atoms.", "The remaining notes are on the crystal's structure and ground state.", "The crystal's structure is within 0.1 Å of space group R-3.", "In our tests on oxides, the gap in r²SCAN with a U missed measured ones by 0.5 eV on average, and was about as often too wide as too narrow.", "r²SCAN+U can choose the wrong magnetic order, or give one to a crystal that really has none.", "With a U, an order of the d orbitals can distort a crystal far more than it really does."], "caution": "The crystal's structure or ground state is in some doubt; see the notes after the results.", "structure": {"cell": {"a": 4.674, "b": 4.717, "c": 7.769, "alpha": 90.38, "beta": 107.23, "gamma": 119.66}, "sites": [["Ag", "1a", 0, 0, 0], ["Co", "1g", 0, 0.5, 0.5], ["S", "2i", 0.4884, 0.2404, 0.7324], ["O", "2i", 0.1567, 0.2408, 0.6627], ["O", "2i", 0.2464, 0.4955, 0.3357], ["O", "2i", 0.3793, 0.6929, 0.068], ["O", "2i", 0.4261, 0.9133, 0.663]], "relaxed_in": "r²SCAN+U (U = 2.3 eV on Co)", "starting_structure": "a calculated one from the Alexandria database"}, "values": {"mean_charges_e": {"Ag": 0.82, "Co": 1.88, "S": 4.08, "O": -1.36}, "mean_basin_volumes_Å3": {"Ag": 19.5, "Co": 7.5, "S": 3.4, "O": 13.2}}, "ground_state": {"method": "r²SCAN+U", "program": "our DFT code", "energy_above_hull_meV_per_atom": 46, "magnetic_order": "antiferromagnetic", "kind_of_order_is_decided_in_this_method": false}, "notes_on_the_results": {"notes": ["The remaining notes are on the crystal's structure and ground state.", "The crystal's relaxation began in space group R-3 with 12 atoms in the primitive cell, and didn't keep that symmetry.", "Another structure of this formula, one built by analogy with a form of AgRhS₂O₈, in space group C2/m, lies 43 meV per atom below the crystal."]}, "run_times": {"this_property": ["Our DFT code, r²SCAN+U single point with Bader charges (24 atoms, 128 k-points, spin-polarised): 47 s on 16 vCPUs (AMD EPYC)."]}}